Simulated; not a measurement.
{"formula": "CsGe", "space_group": "I4_1/acd", "property": "Bader charges", "method": {"name": "r²SCAN, with Bader's analysis of the density", "program": "our DFT code", "known_error": "In our tests on over 100 crystals, our DFT code's and VASP's mean charges of an element differed by 0.01 e in the median, and by about 0.3 e at most, in perchlorates, where our DFT code's match a calculation with all the electrons."}, "notes": ["A Bader charge is not an oxidation state: in a salt it's usually smaller, and in an alloy it also counts how the atoms share the space.", "Our own script averages the atoms' charges, and gives any maximum of the density on a bond between two like atoms of a non-metal or metalloid to those atoms.", "The remaining notes are on the crystal's structure and ground state.", "A real form can lie above another if it is made at high pressure or temperature. DFT can also misrank two forms, as r²SCAN puts rutile above anatase, and hcp Co above bcc.", "The gap in r²SCAN is typically 20 to 30% too narrow, by our tests."], "caution": "The crystal's structure or ground state is in some doubt; see the notes after the results.", "structure": {"origin_choice": 2, "cell": {"a": 11.542, "c": 18.755}, "sites": [["Cs", "16e", 0.1422, 0, 0.25], ["Cs", "16f", 0.1199, 0.3699, 0.125], ["Ge", "32g", 0.0586, 0.1552, 0.4232]], "relaxed_in": "r²SCAN", "starting_structure": "a calculated one from the Materials Project"}, "values": {"mean_charges_e": {"Cs": 0.69, "Ge": -0.69}, "mean_basin_volumes_Å3": {"Cs": 40.7, "Ge": 37.4}}, "ground_state": {"method": "r²SCAN", "program": "our DFT code", "energy_above_hull_meV_per_atom": 12, "magnetic_order": "none"}, "notes_on_the_results": {"notes": ["The remaining notes are on the crystal's structure and ground state.", "The crystal lies 12 meV per atom above another structure of this formula, a measured one (COD 8102919) in space group P-43n."]}, "run_times": {"this_property": ["Our DFT code, r²SCAN single point with Bader charges (32 atoms, 32 k-points): 39 s on 16 vCPUs (Intel Xeon)."]}}